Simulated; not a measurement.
{"formula": "CaPt5Sb", "space_group": "R-3", "property": "relaxed structure and formation energy", "method": {"name": "r²SCAN", "program": "our DFT code", "known_error": "On alloys and other crystals with few anions or none in our tests, it missed measured formation enthalpies by 0.05 eV per atom and volumes by 1.5% on average. Its competing phases and elements may have used any of our builds. Put on one zero, their energies agreed within 0.13 meV per atom in nine of ten, but about one magnetic run in fifty ended in another state."}, "notes": ["A learned potential took the relaxation's first steps, and DFT finished it. No distortion of lower symmetry was looked for, except any that an order of spins or orbitals brings, so the crystal may be unstable against one.", "The values with spin–orbit coupling rest on a further run, with no atom moved. All the others leave it out. In our tests on six compounds, our DFT code and VASP differed by 0.01 eV per atom on average in the coupling's effect on the formation energy.", "The hull is built from a list of measured and predicted phases of these elements, in the same method. Most of those were relaxed by a learned potential and then loosely by DFT, which in a few left the potential's cell as it was.", "In our tests the cohesive energies of 22 transition metals missed by 0.4 eV per atom on average, and a compound carries its elements' errors in proportion.", "The states at the Fermi level are averaged over about 0.1 eV.", "A label such as Ca1 counts that element's sites, in the structure's order.", "The formation energy is relative to fcc Ca, fcc Pt and rhombohedral Sb.", "Our list of phases has no other structure of this formula, so none was compared."], "values": {"formation_energy_eV_per_atom": -0.59, "energy_above_hull_meV_per_atom": 30, "cohesive_energy_eV_per_atom": 5.31, "band_gap_eV": 0.0, "states_at_fermi_level_per_eV_per_atom": 0.74, "unenhanced_sommerfeld_coefficient_mJ_per_K2_per_mol_of_atoms": 1.74, "density_g_per_cm3": 14.73, "volume_Å3_per_atom": 18.32, "magnetic_order": "none", "formation_energy_with_spin_orbit_eV_per_atom": -0.554, "band_gap_with_spin_orbit_eV": 0.0, "states_at_fermi_level_with_spin_orbit_per_eV_per_atom": 0.7, "dimensions_of_bonding": 3, "is_polar": false, "nearest_neighbours_Å": {"Pt–Sb": 2.53, "Pt–Pt": 2.71, "Ca–Pt": 3.1}, "neighbours": {"Ca1": "12 Pt (6 at 3.16 and 6 at 3.30 Å) and 6 Sb at 3.62 Å", "Ca2": "12 Pt (6 at 3.10 and 6 at 3.28 Å) and 2 Sb at 3.26 Å", "Pt1": "9 Pt (3 at 2.72, 3 at 2.77 and 3 at 3.10 Å) and 3 Ca at 3.10 Å", "Pt2": "1 Sb at 2.53 Å, 3 Pt at 2.75 Å and 3 Ca at 3.16 Å", "Pt3": "2 Sb at 2.60 and 3.14 Å, 7 Pt at 2.71 to 2.77 Å and 2 Ca at 3.28 and 3.30 Å", "Sb": "10 Pt (4 at 2.53 to 2.60 and 6 at 3.14 to 3.33 Å) and 4 Ca (1 at 3.26 and 3 at 3.62 Å)"}, "lowest_mixture_of_other_formulas": [{"formula": "Ca2Pt7", "space_group": "R-3m", "share_of_atoms": 0.643, "formation_energy_eV_per_atom": -0.75, "structure_is_by_analogy": true}, {"formula": "Pt3Sb2", "space_group": "R32", "share_of_atoms": 0.357, "formation_energy_eV_per_atom": -0.387, "structure_is_from": "our own calculations"}], "energy_above_that_mixture_meV_per_atom": 30}, "structure": {"cell": {"a": 5.364, "c": 30.865}, "sites": [["Ca", "3a", 0, 0, 0], ["Ca", "3b", 0, 0, 0.5], ["Pt", "6c", 0, 0, 0.1659], ["Pt", "6c", 0, 0, 0.3123], ["Pt", "18f", 0.0021, 0.4468, 0.5727], ["Sb", "6c", 0, 0, 0.3943]], "relaxed_in": "r²SCAN", "before_relaxation": {"source": "a calculated one, made by putting other elements into a structure from the Materials Project or the Crystallography Open Database and relaxing it with the learned potential PET-OMat", "space_group": "R-3", "cell": {"a": 5.385, "c": 31.338}, "sites": [["Ca", "3a", 0, 0, 0], ["Ca", "3b", 0, 0, 0.5], ["Pt", "6c", 0, 0, 0.1657], ["Pt", "6c", 0, 0, 0.3119], ["Pt", "18f", 0.0018, 0.4466, 0.5724], ["Sb", "6c", 0, 0, 0.393]]}}, "notes_on_the_results": {"notes": ["No lower state came from starting with parallel or opposed spins."]}, "run_times": {"relaxation_and_ground_state": ["The learned potential PET-MAD, first guess at the structure, which DFT may not use (14 atoms): 9 s on 4 vCPUs (Intel Xeon).", "Our DFT code, r²SCAN single point, 3 runs (14 atoms): from 13 s (49 k-points, spin-polarised) to 18 s (200 k-points, light settings) on 4 vCPUs, summing to 49 s.", "Our DFT code, r²SCAN single point, 8 runs: from 7 s (14 atoms, 400 k-points) to 1.8 min (28 atoms, 100 k-points, spin-polarised, light settings) on 16 vCPUs, summing to 4.8 min.", "Our DFT code, r²SCAN relaxation (14 atoms, 196 k-points, 6 steps): 16 s on 16 vCPUs (AMD EPYC).", "Our DFT code, r²SCAN single point with band energies (14 atoms, 242 k-points, bands at 148 k-points): 32 s on 16 vCPUs (Intel Xeon).", "Our DFT code, r²SCAN single point with density of states (14 atoms, 98 k-points, 784-point k-mesh for the density of states): 12 s on 16 vCPUs (AMD EPYC).", "Our DFT code, r²SCAN+SOC single point with density of states (14 atoms, 98 k-points, 784-point k-mesh for the density of states): 88 s on 16 vCPUs (Intel Xeon).", "Together these used 2.0 vCPU-hours."]}}